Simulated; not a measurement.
{"title": "On α-AlF₃(01-12) with one added AlF₃ unit, Zn(acac)₂ hands one acac to one Al atom, and leaves with one of the surface's halogen atoms", "sort": "barrier of a ligand exchange", "process": "A model of a step in thermal atomic layer etching. Materials and reagents are varied systematically, so this pair needn't be a known or workable etch.", "equation": "F* + Zn(acac)₂ → acac* + ZnF(acac)", "notation": "A star marks what is bound to the surface. Each gas is the one written molecule, though some would condense or form dimers, as those of Al and Ga do strongly. acac is acetylacetonate.", "surface": "α-AlF₃(01-12) with one added AlF₃ unit. The reacting atom is the added Al. It starts with 5 F as neighbours, of which 1 F is terminal. Only paths that hand the ligand to that atom were searched.", "series": [{"series": "On fluorides and fluorinated surfaces, Zn(acac)₂ hands one acac to a metal atom, and leaves with one of the surface's halogen atoms", "what_changes": "the surface", "here": "α-AlF₃(01-12) with one added AlF₃ unit"}, {"series": "On surfaces of AlF₃, Zn(acac)₂ hands one acac to a metal atom, and leaves with one of the surface's halogen atoms", "what_changes": "the face or the site", "here": "α-AlF₃(01-12) with one added AlF₃ unit"}, {"series": "On α-AlF₃(01-12) with one added AlF₃ unit, a reagent hands one acac to one Al atom, and leaves with one of the surface's halogen atoms", "what_changes": "the reagent", "here": "Zn(acac)₂"}, {"series": "On α-AlF₃(01-12) with one added AlF₃ unit, ZnL₂ hands one L to one Al atom, and leaves with one of the surface's halogen atoms", "what_changes": "the ligand L", "here": "acac"}], "method": {"slab": "The slab was cut from the crystal, at r²SCAN+rVV10's lattice, as a stoichiometric and nonpolar one whose ending the learned potential PET-MAD chose. Both its sides were relaxed in r²SCAN+rVV10 before its lowest atoms were held. One formula unit was then put on top, in the lowest place that the potential found, as a model of a rough surface. For this record DFT relaxed all but the 56 held atoms of the slab's 196 (Al₄₉F₁₄₇), in a periodic cell of 13.87 by 13.87 Å at 88° (1.92 nm²) that is 30 Å high.", "dft": "Plane-wave PAW DFT, with a cutoff of 570 eV (around which the plane waves fade out), the Γ point alone, Gaussian smearing of 0.02 eV and a dipole correction. Each gas is one molecule in a box, at the same cutoff. Structures were converged on r²SCAN+rVV10's own forces, to 0.03 eV/Å unless a doubt says otherwise, by our optimiser, in which a learned potential only chooses the next point. Each energy is then a single point with a search for lower electronic states, magnetic ones included. The values in HSE06-D3(BJ), rev-vdW-DF2, RPBE and ωB97M-V are such single points on r²SCAN+rVV10's structures, and not those methods' own minima or saddles. RPBE has no dispersion term, so can put a state that dispersion binds, as it does a large adsorbed molecule, far too high.", "search": "Paths were searched with the potential PET-MAD (PET-MAD-S 1.6, learned from r²SCAN without spin), with D3(BJ) added. From 60 choices of reacting atoms it relaxed 279 poses with the bonds half made, tried to climb from 56 of them to saddles, and drove the bonds from 20 other starts, and found 9 paths, repeats included. The choices were of these sorts: Zn goes to a terminal F of the same Al atom; Zn goes to a bridging F of the same Al atom; Zn goes to a bridging F that isn't bonded to that Al atom. 4 of the lowest paths were then tried in DFT. The record gives one that runs downhill from the gas if there is one, and otherwise the lowest, preferring those without side reactions. Each saddle has a negative curvature in DFT, and was followed down on both sides. A lower path, or another reaction altogether, may exist. Any barrier between the gas and the path's start wasn't searched for in DFT. Where a path's products lie above its saddle, it was ranked mostly by their energy in the potential. The potential also searched for deeper bound states, from about 30 starts in which the ligand had already passed.", "zero_point_terms": "They are harmonic, from the vibrations of 13 atoms at and around the reacting bonds, with all the others held. None is given for a value whose free molecule isn't wholly among those atoms.", "warnings": "The optimiser's points go through the program's interface for dynamics, which can warn of a trajectory's energy whenever the search jumps to an unrelated structure. A real change of electronic state at a given structure shows against its single point, and is then listed as a doubt."}, "known_errors": ["This sort missed our check against the temperatures at which chlorosilanes begin to exchange Cl for F on fluoride powders, which tests only an order. Over 14 cases, the path's highest point over the free reagent in r²SCAN+rVV10 put 16 of 22 like pairs (73%) in the measured order, where the mark was 75% and chance gives 50%. No other reagent or sort of surface was tested. Si(CH₃)₄, which doesn't react, lay above SiCl₄ on 5 of the 5 fluorides that have both values, where the mark was 5 of 6. No single step's measured barrier was found.", "A search with twice the effort and another seed led DFT to a highest saddle or a product over 0.1 eV lower in 8 of 28 repeated cases (by up to 1.19 eV), and to another sort of outcome in 3. On bare oxides alone, it found a lower one in 4 of 7. A finer k-mesh changed 14 cases' energies by 0.003 eV on average (0.4% of their mean size), and by at most 0.01.", "Molecules and crystals passed our check of the changes between like cases, against measured or tabulated enthalpies, which include the vibrations that these energies lack. r²SCAN+rVV10's mean errors, with their shares of the enthalpies' mean size, were 0.17 eV (5%) for 19 sublimations of halides, 0.10 eV (9%) for 13 gaseous dimers and adducts, 0.31 eV (33%) for 9 gas reactions that each exchange two to four F for Cl (half of it from InF₃ alone) and 0.33 eV (35%) for 4 reactions that form gaseous acetylacetonates. In the first two groups its values mostly lie above the enthalpies. On r²SCAN+rVV10's structures the four shares were 4, 8, 50 and 52% in HSE06-D3(BJ); 11, 10, 39 and 46% in rev-vdW-DF2; 43, 42, 41 and 53% in RPBE; 4, 5, 35 and 24% in ωB97M-V.", "Energies are electronic ones, extrapolated to no smearing, with no zero-point, thermal or entropy terms and no spin–orbit coupling. They hold for this slab and coverage, and the slab's size wasn't varied for this case."], "doubts": ["Some of these results are doubtful; see the notes after them."], "reacting_bonds": {"site_and_mechanism": "Zn goes to a terminal F of the same Al atom", "bonds_to_form": ["O218–Al193", "Zn197–F195"], "bonds_to_break": ["Zn197–O212", "Zn197–O218"], "bonds_free_to_break_or_stay": ["F195–Al193"]}, "outcome": "One saddle was found on the path. After that the atoms had to be dragged into the product's bonding, and fell out of it when they were let go, so the path's end is no minimum. The path's end lies 0.57 eV above the saddle, so the whole step needs more than its barrier. This path's largest rise is from the adsorbed complex to the products apart. Off this path, a larger rise is the leaving molecule's desorption (with any later settling of the surface), after the exchange, from the most strongly bound state that a separate search found.", "values": [{"quantity": "barrier, for a part of the step", "definition": "The energy of the saddle less that of the adsorbed complex. The path itself starts 1.55 eV above the latter, and no barrier between those two was calculated.", "eV": {"r²SCAN+rVV10": 1.68, "HSE06-D3(BJ)": 1.65, "rev-vdW-DF2": 1.5, "RPBE": 0.98, "ωB97M-V": 1.67}, "agreement": "The slab's 4 methods with dispersion span 0.18 eV, or 11% of r²SCAN+rVV10's value.", "zero_point_term_to_add_eV": {"r²SCAN+rVV10": -0.02}}, {"quantity": "saddle's energy from the gas, for a part of the step", "definition": "The energy of the saddle less that of the reactants apart. It's negative where the saddle lies below the gas's level.", "eV": {"r²SCAN+rVV10": -0.56, "HSE06-D3(BJ)": -0.49, "rev-vdW-DF2": -0.35, "RPBE": 0.75, "ωB97M-V": -0.56}, "agreement": "The slab's 4 methods with dispersion agree on the sign, and span 0.21 eV, or 38% of r²SCAN+rVV10's value. RPBE, without dispersion, has the opposite sign to r²SCAN+rVV10."}, {"quantity": "largest rise", "definition": "Each method's own largest rise from one state to a later one, between the reactants and the products, among the path's states that it calculated. In r²SCAN+rVV10 it's from the adsorbed complex to the products apart.", "eV": {"r²SCAN+rVV10": 2.53, "HSE06-D3(BJ)": 2.44, "rev-vdW-DF2": 2.06, "RPBE": 0.98, "ωB97M-V": 2.44}, "agreement": "The slab's 4 methods with dispersion span 0.47 eV, or 19% of r²SCAN+rVV10's value."}, {"quantity": "adsorption energy", "definition": "The energy of the adsorbed complex less that of the reactants apart. It's negative where the gas binds. That state is a chemically bound adduct, with Zn197–F182 formed. Only places near the reacting sites were searched.", "eV": {"r²SCAN+rVV10": -2.23, "HSE06-D3(BJ)": -2.13, "rev-vdW-DF2": -1.85, "RPBE": -0.23, "ωB97M-V": -2.23}, "agreement": "The slab's 4 methods with dispersion agree on the sign, and span 0.38 eV, or 17% of r²SCAN+rVV10's value. RPBE, without dispersion, has the same sign as r²SCAN+rVV10."}, {"quantity": "reaction energy", "definition": "The energy of the products apart less that of the reactants apart. It's negative where the step releases energy. The surface after was relaxed from this path's end, and may not be in its lowest form.", "eV": {"r²SCAN+rVV10": 0.3, "HSE06-D3(BJ)": 0.31, "rev-vdW-DF2": 0.21, "RPBE": 0.49, "ωB97M-V": 0.22}, "agreement": "The slab's 4 methods with dispersion agree on the sign, and span 0.10 eV, or 33% of r²SCAN+rVV10's value. RPBE, without dispersion, has the same sign as r²SCAN+rVV10."}, {"quantity": "reaction energy once the surface has settled", "definition": "The same equation's energy, with the surface after in the lowest form that a separate search found for the ligand on that atom. It was relaxed by DFT, at a cutoff of 570 eV throughout, and no path to it was calculated. This record's doubts don't cover that form. r²SCAN+rVV10 chose that product, and in RPBE the path's own is lower.", "eV": {"r²SCAN+rVV10": -0.24, "rev-vdW-DF2": -0.22, "RPBE": 0.78, "HSE06-D3(BJ)": -0.13, "ωB97M-V": -0.35}, "agreement": "The slab's 4 methods with dispersion agree on the sign, and span 0.22 eV, or 92% of r²SCAN+rVV10's value. RPBE, without dispersion, has the opposite sign to r²SCAN+rVV10."}, {"quantity": "energy of the deepest bound state that a separate search found", "definition": "From the reactants apart. The potential proposed it, and DFT relaxed it. The way into it wasn't calculated. In it the exchange is done, and the molecule that is to leave is still adsorbed. It has the bonds Al17–O204 1.99, Al42–F195 1.78, F179–Zn197 1.92, Al193–O212 1.78, Al193–O218 1.79, F195–Zn197 1.98, Zn197–O198 1.88 and Zn197–O204 2.14 Å.", "eV": {"r²SCAN+rVV10": -2.96, "HSE06-D3(BJ)": -2.61, "rev-vdW-DF2": -2.35, "RPBE": -0.27, "ωB97M-V": -2.94}, "agreement": "The slab's 4 methods with dispersion agree on the sign, and span 0.61 eV, or 21% of r²SCAN+rVV10's value. RPBE, without dispersion, has the same sign as r²SCAN+rVV10."}, {"quantity": "rise from that state", "definition": "The energy of the leaving gas and the surface after the step, less that state's. It is the leaving molecule's desorption (with any later settling of the surface), after the exchange, from the most strongly bound state that a separate search found. It matters only if the molecule reaches that state. The other values count from the path's own states.", "eV": {"r²SCAN+rVV10": 3.26, "HSE06-D3(BJ)": 2.91, "rev-vdW-DF2": 2.56, "RPBE": 0.76, "ωB97M-V": 3.16}, "agreement": "The slab's 4 methods with dispersion span 0.70 eV, or 21% of r²SCAN+rVV10's value."}], "notes": ["Where two minima follow each other on the path, the saddle between them wasn't located. They can differ in conformation or in bonding.", "No rate is given, since the barrier or the vibrations that were calculated don't support one."], "states": {"about": "All of these are r²SCAN+rVV10's, unless a key names another method. An atom's number is its place in the cell, and a bonded neighbour is any atom within about 1.3 times the sum of the covalent radii, which at a saddle can be a mere contact. Energies count from the surface before the step, with any arriving gas far away. An imaginary wavenumber is from DFT's curvature along a direction that the optimiser's model gave, so its size is a lower limit. Stiff vibrations are the harmonic ones above 1300 cm⁻¹, of the atoms around the reacting bonds alone. A slab's gap and edges are those of the whole thin slab at its k-points, surface states and underside included, so they aren't the material's own. Where a molecule has no bound empty level, its LUMO is a state of its box. The dipole is the whole cell's, and is positive where its positive end is on top.", "in_order": [{"state": "the surface before the step", "is": "a minimum", "lengths_Å": {"F195–Al193": 1.63}, "bonded_neighbours_Å": {"Al193": "F195 1.63, F181 1.83, F196 1.84, F194 1.84, F183 1.85", "F195": "Al193 1.63"}, "bader_charges_e": {"Al193": 2.64, "F195": -0.86}, "gap_eV": {"r²SCAN+rVV10": 6.67, "HSE06-D3(BJ)": 8.11}, "band_edges_from_the_vacuum_eV": {"r²SCAN+rVV10": {"highest_filled": -9.94, "lowest_empty": -3.27}, "HSE06-D3(BJ)": {"highest_filled": -11.13, "lowest_empty": -3.02}}, "dipole_e_Å": 0.18}, {"state": "the arriving gas", "is": "a molecule of ZnC₁₀H₁₄O₄", "lengths_Å": {"Zn197–O212": 1.93, "Zn197–O218": 1.93}, "stiff_vibrations_per_cm": [1428, 1567], "bonded_neighbours_Å": {"Zn197": "O212 1.93, O198 1.93, O204 1.93, O218 1.93", "O212": "C213 1.27, Zn197 1.93", "O218": "C216 1.27, Zn197 1.93"}, "bader_charges_e": {"Zn197": 1.39, "O212": -1.23, "O218": -1.23}, "homo_lumo_gap_eV": {"r²SCAN+rVV10": 3.69, "HSE06-D3(BJ)": 4.59}}, {"state": "the adsorbed complex", "is": "a minimum off the path, the lowest that was found with the gas whole, which may lie at another site", "energy_eV": -2.23, "lengths_Å": {"Zn197–O212": 1.93, "Zn197–O218": 1.9, "O204–Al44": 1.82, "Zn197–F182": 2.01}, "stiff_vibrations_per_cm": [1395, 1536], "bonded_neighbours_Å": {"Al44": "F172 1.78, F97 1.80, F171 1.80, F175 1.84, F173 1.89, O204 1.82", "F182": "Al46 1.70, Zn197 2.01", "Zn197": "O198 1.88, O218 1.90, O212 1.93, F182 2.01", "O204": "C202 1.30, Al44 1.82", "O212": "C213 1.28, Zn197 1.93", "O218": "C216 1.28, Zn197 1.90"}, "bader_charges_e": {"Al44": 2.66, "F182": -0.86, "Zn197": 1.42, "O204": -1.38, "O212": -1.23, "O218": -1.22, "sum over the atoms from the gas": 0.05}, "gap_eV": {"r²SCAN+rVV10": 3.1, "HSE06-D3(BJ)": 3.92}, "dipole_e_Å": 1.33, "other_bonds_since_the_reactants": "Al44–O204 and F182–Zn197 formed, and Zn197–O204 parted"}, {"state": "the path's start", "is": "a minimum", "energy_eV": -0.68, "lengths_Å": {"O218–Al193": 3.53, "Zn197–F195": 3.22, "Zn197–O212": 1.94, "Zn197–O218": 1.94, "F195–Al193": 1.63}}, {"state": "the saddle", "is": "a saddle", "energy_eV": -0.56, "lengths_Å": {"O218–Al193": 2.49, "Zn197–F195": 2.82, "Zn197–O212": 1.93, "Zn197–O218": 1.98, "F195–Al193": 1.64}, "angles_deg": {"Zn197–O218–Al193": 99, "F195–Al193–O218": 72, "O212–Zn197–F195": 152, "O218–Zn197–F195": 60, "Al193–F195–Zn197": 96}, "imaginary_wavenumber_per_cm": 63, "stiff_vibrations_per_cm": [1391, 1553], "bonded_neighbours_Å": {"Al193": "F195 1.64, F181 1.84, F196 1.86, F194 1.88, F183 1.95", "F195": "Al193 1.64", "Zn197": "O204 1.91, O198 1.92, O212 1.93, O218 1.98", "O212": "C213 1.27, Zn197 1.93", "O218": "C216 1.29, Zn197 1.98"}, "bader_charges_e": {"Al193": 2.65, "F195": -0.87, "Zn197": 1.39, "O212": -1.22, "O218": -1.26}, "gap_eV": {"r²SCAN+rVV10": 3.08, "HSE06-D3(BJ)": 3.83}, "dipole_e_Å": 0.77}, {"state": "intermediate 1", "is": "a minimum", "energy_eV": -0.75, "lengths_Å": {"O218–Al193": 1.89, "Zn197–F195": 2.24, "Zn197–O212": 1.97, "Zn197–O218": 2.12, "F195–Al193": 1.71}}, {"state": "the path's end", "is": "no minimum, but the point to which the atoms were dragged", "energy_eV": 0.02, "lengths_Å": {"O218–Al193": 1.78, "Zn197–F195": 1.77, "Zn197–O212": 3.58, "Zn197–O218": 5.6, "F195–Al193": 4.14}, "other_bonds_since_the_reactants": "Al193–O212 formed, and Al193–F196 parted"}, {"state": "the surface after the step", "is": "a minimum", "lengths_Å": {"O218–Al193": 1.79}, "stiff_vibrations_per_cm": [1374, 1531], "bonded_neighbours_Å": {"Al193": "O212 1.78, O218 1.79, F194 1.81, F181 1.83, F183 1.86", "O212": "C213 1.30, Al193 1.78", "O218": "C216 1.28, Al193 1.79"}, "bader_charges_e": {"Al193": 2.63, "O212": -1.36, "O218": -1.35}, "gap_eV": {"r²SCAN+rVV10": 3.95, "HSE06-D3(BJ)": 4.79}, "band_edges_from_the_vacuum_eV": {"r²SCAN+rVV10": {"highest_filled": -6.88, "lowest_empty": -2.94}, "HSE06-D3(BJ)": {"highest_filled": -7.4, "lowest_empty": -2.6}}, "dipole_e_Å": 1.74, "other_bonds_since_the_reactants": "Al193–O212 formed, and Al193–F196 parted"}, {"state": "the leaving gas", "is": "a molecule of ZnC₅H₇O₂F", "lengths_Å": {"Zn197–F195": 1.76}, "bonded_neighbours_Å": {"F195": "Zn197 1.76", "Zn197": "F195 1.76, O204 1.90, O198 1.90"}, "bader_charges_e": {"F195": -0.73, "Zn197": 1.37}, "homo_lumo_gap_eV": {"r²SCAN+rVV10": 3.91, "HSE06-D3(BJ)": 4.74}}]}, "structures": {"about": "Positions in Å of the reacting groups and the atoms that hold them, with the vacuum along +z. The minima and saddles are r²SCAN+rVV10's. The slab is periodic in its plane, so two bonded atoms may be printed a cell apart.", "the path's start": "F181 3.48 0.83 16.39; F183 1.04 3.38 16.56; Al193 2.31 2.07 17.02; F194 1.06 0.86 16.40; F195 2.29 2.19 18.64; F196 3.59 3.26 16.40; Zn197 3.99 -0.43 19.41; O198 2.19 -0.62 18.75; C199 1.19 -0.52 19.56; C200 -0.16 -0.58 18.92; C201 1.27 -0.34 20.94; C202 2.42 -0.16 21.72; C203 2.28 0.07 23.20; O204 3.62 -0.17 21.28; H205 -0.94 -0.83 19.65; H206 -0.16 -1.31 18.12; H207 -0.40 0.39 18.50; H208 0.32 -0.29 21.47; H209 1.25 0.05 23.53; H210 2.73 1.03 23.45; H211 2.85 -0.70 23.73; O212 5.20 -1.94 19.17; C213 6.45 -1.76 19.06; C214 7.30 -2.97 19.31; C215 7.08 -0.53 18.80; C216 6.45 0.71 18.68; C217 7.30 1.94 18.54; O218 5.19 0.92 18.71; H219 8.31 -2.87 18.91; H220 6.82 -3.85 18.87; H221 7.36 -3.14 20.39; H222 8.16 -0.53 18.75; H223 7.44 2.37 19.54; H224 6.79 2.69 17.94; H225 8.29 1.73 18.13", "the saddle": "F181 3.44 0.82 16.34; F183 1.05 3.39 16.54; Al193 2.32 2.03 17.15; F194 1.06 0.85 16.40; F195 1.74 2.25 18.67; F196 3.55 3.24 16.45; Zn197 2.90 -0.09 19.74; O198 1.24 -0.55 18.90; C199 0.14 -0.28 19.49; C200 -1.10 -0.52 18.68; C201 0.00 0.23 20.79; C202 1.03 0.59 21.68; C203 0.67 1.15 23.02; O204 2.28 0.49 21.45; H205 -1.99 -0.61 19.30; H206 -0.97 -1.40 18.06; H207 -1.25 0.34 18.01; H208 -1.01 0.38 21.14; H209 -0.40 1.17 23.20; H210 1.08 2.16 23.09; H211 1.16 0.56 23.80; O212 4.18 -1.54 19.69; C213 5.40 -1.39 19.39; C214 6.28 -2.59 19.58; C215 5.98 -0.18 18.93; C216 5.31 1.01 18.65; C217 6.09 2.20 18.22; O218 4.03 1.19 18.74; H219 7.29 -2.43 19.22; H220 5.84 -3.43 19.06; H221 6.30 -2.83 20.64; H222 7.05 -0.18 18.79; H223 5.93 3.02 18.93; H224 5.71 2.57 17.26; H225 7.15 2.01 18.13", "the surface after the step": "F181 3.27 1.05 16.34; F183 0.69 3.14 16.66; Al193 1.86 1.82 17.23; F194 0.83 0.62 16.36; F196 4.64 3.38 16.24; O212 1.73 0.85 18.72; C213 2.58 0.90 19.70; C214 2.45 -0.21 20.68; C215 3.54 1.90 19.83; C216 3.58 3.02 18.99; C217 4.55 4.12 19.19; O218 2.76 3.15 18.01; H219 2.63 -1.16 20.17; H220 1.42 -0.24 21.05; H221 3.14 -0.10 21.51; H222 4.23 1.85 20.66; H223 4.04 5.08 19.08; H224 5.26 4.07 18.36; H225 5.07 4.06 20.14", "the deeper bound state": "Al17 7.25 0.44 14.83; Al42 3.74 -3.02 14.76; F179 7.01 -2.79 16.48; F181 3.24 1.08 16.30; F183 0.66 3.16 16.65; Al193 1.82 1.83 17.17; F194 0.82 0.62 16.30; F195 4.30 -2.87 16.45; Zn197 5.65 -1.51 16.96; O198 5.24 -1.22 18.77; C199 5.97 -0.50 19.53; C200 5.73 -0.69 21.00; C201 6.95 0.41 19.13; C202 7.41 0.73 17.85; C203 8.27 1.92 17.72; O204 7.11 0.04 16.77; H205 6.34 -1.52 21.34; H206 4.69 -0.96 21.18; H207 6.00 0.19 21.58; H208 7.39 1.00 19.92; H209 9.01 1.80 16.94; H210 8.78 2.13 18.66; H211 7.63 2.78 17.48; O212 1.58 0.90 18.67; C213 2.34 0.94 19.72; C214 2.06 -0.12 20.73; C215 3.34 1.89 19.90; C216 3.51 2.97 19.02; C217 4.52 4.03 19.24; O218 2.76 3.12 17.99; H219 0.98 -0.17 20.90; H220 2.58 0.05 21.67; H221 2.35 -1.09 20.31; H222 3.95 1.84 20.79; H223 5.18 4.04 18.37; H224 5.08 3.88 20.16; H225 4.03 5.01 19.25"}, "notes_on_the_results": {"doubts": ["The path's start lies 1.55 eV above the adsorbed complex. No path up to it was converged, so a higher saddle may lie there.", "DFT also converged a saddle 0.96 eV lower, on a proposed path that it didn't follow. That may belong to only a part of the step or lead to a poorer product, or the barrier may be that much lower.", "In the adsorbed complex, from which the barrier counts, the gas is bonded to Al44 and F182 and not to the reacting site. In r²SCAN+rVV10 1.55 eV of that value is its move from there to the path's start.", "This path leaves the surface 0.54 eV above its lowest form, so its reaction energy, and any rise to its products, overstate what the exchange has to cost.", "In the adsorbed complex one of an acac's two O has largely left its centre for a surface metal atom, and values that count from or to this state include that. "]}, "run_times": ["search for a molecule's low forms with the learned potential OrbMol-v2, 2 runs (16 to 29 atoms): 131 to 490 s each on 8 vCPUs (AMD EPYC).", "search for the step's paths with the learned potential PET-MAD and D3(BJ) (225 atoms): 15,087 s on 16 vCPUs (Intel Xeon).", "r²SCAN+rVV10 relaxation, with the learned potential PET-MAD choosing the steps, 12 runs (196 to 225 atoms): 88 to 648 s each on 16 vCPUs (AMD EPYC, AMD EPYC 9755, Intel Xeon, Intel Xeon 6975P-C).", "r²SCAN+rVV10 single point, with a search for lower electronic states, 16 runs (196 to 225 atoms): 101 to 400 s each on 16 vCPUs (AMD EPYC, AMD EPYC 9755, Intel Xeon, Intel Xeon 6975P-C).", "r²SCAN+rVV10 relaxation of a molecule in the DFT code, with the learned potential PET-MAD choosing the steps (29 atoms): 57 s on 16 vCPUs (Intel Xeon).", "r²SCAN+rVV10 single point of a molecule in the DFT code, with a search for lower electronic states, 3 runs (16 to 29 atoms): 31 to 149 s each on 16 vCPUs (AMD EPYC, Intel Xeon).", "r²SCAN+rVV10 search for saddles and their ends in the DFT code, with the learned potential PET-MAD choosing the steps (225 atoms): 7,776 s on 16 vCPUs (Intel Xeon).", "r²SCAN+rVV10 relaxation of a molecule in the DFT code, with the learned potential PET-MAD choosing the steps, 2 runs (16 atoms): 69 to 134 s each on 8 vCPUs (AMD EPYC 9755, Intel Xeon).", "r²SCAN+rVV10 single point of a molecule in the DFT code, with a search for lower electronic states, 2 runs (16 atoms): 60 to 67 s each on 8 vCPUs (AMD EPYC 9755).", "rev-vdW-DF2 single point of a molecule in the DFT code, with a search for lower electronic states, 3 runs (16 to 29 atoms): 24 to 41 s each on 16 vCPUs (AMD EPYC, Intel Xeon 6975P-C).", "RPBE single point of a molecule in the DFT code, with a search for lower electronic states, 3 runs (16 to 29 atoms): 15 to 17 s each on 16 vCPUs (AMD EPYC).", "HSE06-D3(BJ) single point of a molecule in the DFT code, with a search for lower electronic states, 2 runs (16 to 29 atoms): 12 s each on one H100.", "ωB97M-V single point of a molecule in the DFT code, with a search for lower electronic states, 2 runs (16 to 29 atoms): 17 to 21 s each on one H100.", "rev-vdW-DF2 single point of a molecule in the DFT code, with a search for lower electronic states (16 atoms): 31 s on 8 vCPUs (AMD EPYC).", "RPBE single point of a molecule in the DFT code, with a search for lower electronic states (16 atoms): 22 s on 8 vCPUs (AMD EPYC).", "rev-vdW-DF2 single point, with a search for lower electronic states, 4 runs (196 to 225 atoms): 75 to 188 s each on 16 vCPUs (AMD EPYC, AMD EPYC 9755).", "RPBE single point, with a search for lower electronic states, 4 runs (196 to 225 atoms): 81 to 132 s each on 16 vCPUs (AMD EPYC, AMD EPYC 9755, Intel Xeon).", "HSE06-D3(BJ) single point, with a search for lower electronic states, 3 runs (196 to 209 atoms): 17 to 24 s each on one H200.", "ωB97M-V single point, with a search for lower electronic states, 3 runs (196 to 225 atoms): 44 to 63 s each on one H100.", "rev-vdW-DF2 single points on 3 structures in the DFT code, with a search for lower electronic states (225 atoms): 552 s on 16 vCPUs (AMD EPYC 9755).", "RPBE single points on 3 structures in the DFT code, with a search for lower electronic states (225 atoms): 394 s on 16 vCPUs (AMD EPYC 9755).", "HSE06-D3(BJ) single points on 3 structures in the DFT code, with a search for lower electronic states (225 atoms): 78 s on one H100.", "ωB97M-V single points on 3 structures in the DFT code, with a search for lower electronic states (225 atoms): 180 s on one H100.", "r²SCAN+rVV10 force constants by finite differences in the DFT code, 5 runs (29 to 225 atoms): 436 to 2,623 s each on 16 vCPUs (AMD EPYC, AMD EPYC 9755, Intel Xeon, Intel Xeon 6975P-C).", "r²SCAN+rVV10 force constants by finite differences in the DFT code (16 atoms): 154 s on 8 vCPUs (AMD EPYC).", "search for bound states with the learned potential PET-MAD and D3(BJ) (225 atoms): 661 s on 16 vCPUs (Intel Xeon).", "HSE06-D3(BJ) single point, with a search for lower electronic states (225 atoms): 23 s on one H100.", "ωB97M-V single point, with a search for lower electronic states (196 atoms): 52 s on one H200.", "search for low forms with the learned potential PET-MAD and D3(BJ) (209 atoms): 8,589 s on 16 vCPUs (AMD EPYC).", "r²SCAN+rVV10 relaxation of a molecule in the DFT code, with the learned potential OrbMol-v2 choosing the steps, 2 runs (16 to 29 atoms): 26 to 203 s each on 16 vCPUs (AMD EPYC).", "HSE06-D3(BJ) single point of a molecule in the DFT code, with a search for lower electronic states, 2 runs (16 to 29 atoms): 13 to 16 s each on one H200.", "ωB97M-V single point of a molecule in the DFT code, with a search for lower electronic states, 2 runs (16 to 29 atoms): 20 to 28 s each on one H200."]}